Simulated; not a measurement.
{"formula": "Ca6Co(CN2)2N3", "space_group": "P2_12_12", "property": "refractive index and optical absorption", "method": {"name": "r²SCAN by independent particles, moved to HSE06's gap, without excitons, local fields, phonons or spin–orbit coupling", "program": "dft", "known_error": "We have no test on magnets, and in our tests on 54 other crystals with direct gaps over 1.2 eV, it missed the refractive index measured below the gap by 3% on average."}, "notes": ["HSE06 can open a false gap in a magnetic chalcogenide, pnictide or intermetallic compound of V, Cr, Fe, Co or Ni that is really a metal, or make a real gap far too wide: in one of our tests three times the measured one.", "The onsets share the error of HSE06's gap. In our tests on 44 magnetic insulators of 3d metals, HSE06 missed the measured gap, mostly an edge of absorption, by 0.7 eV on average, and was usually too wide.", "The remaining notes are on the crystal's structure and ground state.", "r²SCAN can choose the wrong magnetic order, or give one to a crystal that really has none."], "caution": "Some of these results are doubtful; see the notes after them.", "values": {"refractive_index_at_long_wavelengths": 2.21, "electronic_permittivity": 4.89, "refractive_index_at_589_nm": 2.44, "refractive_index_at_589_nm_by_polarisation": {"along a": 2.38, "along b": 2.21, "along c": 2.7}, "birefringence_at_long_wavelengths": 0.155, "birefringence_at_589_nm": 0.484, "abbe_number": null, "onset_of_direct_absorption_at_1_per_μm_eV": 2.35, "onset_above_band_gap_eV": 0.0, "onset_of_direct_absorption_at_10_per_μm_eV": 2.43, "direct_absorption_at_589_nm_per_μm": 0, "efficiency_of_an_ideal_solar_cell_0.5_μm_thick_by_direct_absorption_percent": 15.4}, "structure": {"cell": {"a": 9.373, "b": 13.94, "c": 3.589}, "sites": [["Ca", "4c", 0.0643, 0.3898, 0.4115], ["Ca", "4c", 0.1018, 0.8379, 0.0421], ["Ca", "4c", 0.2389, 0.5513, 0.9114], ["Co", "2a", 0, 0, 0.5593], ["C", "4c", 0.2112, 0.2175, 0.7186], ["N", "2b", 0, 0.5, 0.9116], ["N", "4c", 0.1136, 0.2571, 0.8879], ["N", "4c", 0.1725, 0.9408, 0.562], ["N", "4c", 0.1817, 0.6822, 0.4247]], "relaxed_in": "r²SCAN", "starting_structure": "a guess, made by putting other elements into another crystal's structure, and relaxing or resizing it with learned potentials"}, "ground_state": {"method": "r²SCAN", "program": "dft", "energy_above_hull_meV_per_atom": 0, "magnetic_order": "antiferromagnetic"}, "notes_on_the_results": {"notes": ["Every transition is moved up by 1.18 eV, which makes the least direct gap 2.35 eV, as in HSE06. That is also its band gap.", "The transition across r²SCAN's least direct gap is weak: its Kane energy 2|p|²/m is 0.71 eV, as a mean over polarisations (0.00 along a, 0.00 along b and 2.1 along c). That is summed over the 2 transitions within about 0.03 eV of the lowest. The first transition at that point whose mean Kane energy is 1 eV or more lies 1.02 eV higher. But absorption is strong just above that gap, so the transition across the least direct gap doesn't describe the edge.", "Some polarisation reaches 1 per μm at 2.35 eV, and at 2.81 eV all of them do, a spread of 0.46 eV. By axis, it is first reached at 2.81 eV along a, 2.75 eV along b and 2.35 eV along c.", "Up to 9 eV, the mean ε₂, smoothed, has peaks of 2.4 at 2.5 eV, 4.3 at 5.1 eV and 5.2 at 7.7 eV.", "The mean index doesn't rise from 656 nm to 486, where it is 2.36 and 2.21, so it has no Abbe number.", "Sunlight (AM1.5G) offers 8.2 mA/cm² above the band gap of 2.35 eV, of which a film 500 nm thick on a mirror, with no reflection at its front, absorbs 8.1. With only the radiative loss of a perfect absorber with that gap, a film's efficiency would be 15.4%. That is as uncertain as the absorption near the edge.", "The shift exceeds the gap that it corrects, so the strength of the absorption near the edge is uncertain. Where that absorption is strong, the index is uncertain too, even at long wavelengths. In a magnet one shift for all transitions is crude, and those within an ion's own shell, which colour many such crystals, are missing.", "The remaining notes are on the crystal's structure and ground state.", "Without a U, the gap in r²SCAN of a compound with moments on an open d shell can be several times too narrow."]}, "run_times": {"this_property": ["HSE06 single point with band energies (64 atoms, 4 k-points, bands at 6 k-points, spin-polarised): 2.9 min on 32 vCPUs (AMD EPYC).", "r²SCAN single point with independent-particle optics, 2 runs (64 atoms, 48 k-points, spin-polarised): 4.8 min (1 k-point for the optics, 222 empty bands) and 1.7 h (336 empty bands) on 16 vCPUs (AMD EPYC).", "Together these used 31 vCPU-hours."]}}